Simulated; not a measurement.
{"formula": "Cu2HgI3Cl", "space_group": "Cm", "property": "electric field gradients and quadrupole couplings", "method": {"name": "r²SCAN+rVV10", "program": "dft", "known_error": "These runs use's own PAW data, which differ from the ground state's."}, "notes": ["The gradients are for atoms at rest. Vzz is the tensor's principal value of largest size. A coupling is the size of eQVzz/h, for the isotope's tabulated quadrupole moment Q (Stone, IAEA, INDC(NDS)-0833, 2021). A site's number counts its element's sites in the structure's order.", "Spin–orbit coupling is left out, which can move the gradients at and beside Hg and I. In our tests it moved some heavy elements' by next to nothing, and Bi's in Bi₂Se₃ by over half.", "We haven't compared a gradient at Hg with measurement, so the known error doesn't cover it.", "The remaining notes are on the crystal's structure and ground state.", "r²SCAN binds monovalent Cu in halides too weakly against divalent Cu and the metal, by 0.3 to 0.5 eV for each Cu atom in our tests against measurement. So it makes the real CuCl, CuBr and CuI unstable, and halides with less Cu too stable.", "r²SCAN+rVV10 puts Cu's and Ag's filled d levels too high, so such a compound's gap is typically 1 to 2 eV too narrow, and can close."], "caution": "Some of these results are doubtful; see the notes after them.", "values": {"sites": {"Cu": {"Vzz_1e21_V_per_m2": -2.13, "asymmetry": 0.34, "isotope": "63Cu", "quadrupole_coupling_size_MHz": 11.3, "highest_NQR_line_MHz": 5.78}, "Hg": {"Vzz_1e21_V_per_m2": 20.6, "asymmetry": 0.5, "Vzz_axis": "towards a neighbouring Cl", "isotope": "201Hg", "quadrupole_coupling_size_MHz": 193, "highest_NQR_line_MHz": 100}, "I1": {"Vzz_1e21_V_per_m2": 41.8, "asymmetry": 0.99, "isotope": "127I", "quadrupole_coupling_size_MHz": 695, "highest_NQR_line_MHz": 184}, "I2": {"Vzz_1e21_V_per_m2": 36.5, "asymmetry": 0.75, "isotope": "127I", "quadrupole_coupling_size_MHz": 607, "highest_NQR_line_MHz": 168}, "Cl": {"Vzz_1e21_V_per_m2": -8.67, "asymmetry": 0.11, "isotope": "35Cl", "quadrupole_coupling_size_MHz": 17.1, "highest_NQR_line_MHz": 8.58}}}, "structure": {"cell": {"a": 8.296, "b": 8.268, "c": 6.204, "beta": 94.38}, "sites": [["Cu", "4b", 0, 0.2286, 0], ["Hg", "2a", 0.2786, 0, 0.4936], ["I", "2a", 0.525, 0, 0.2184], ["I", "4b", 0.2334, 0.271, 0.751], ["Cl", "2a", 1.0072, 0, 0.2104]], "relaxed_in": "r²SCAN+rVV10", "starting_structure": "a calculated one from the Open Quantum Materials Database"}, "ground_state": {"method": "r²SCAN+rVV10", "program": "dft", "energy_above_hull_meV_per_atom": 33, "magnetic_order": "none"}, "notes_on_the_results": {"notes": ["Where the asymmetry is near 1, Vzz's sign and axis say little."]}, "run_times": {"this_property": ["r²SCAN+rVV10 single point with electric field gradients (7 atoms, 192 k-points): 58 s on 4 vCPUs (Intel Xeon)."]}}